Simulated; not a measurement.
{"formula": "SrLaIn", "space_group": "Pnma", "property": "orbital make-up of the electronic states", "method": {"name": "r²SCAN, with Löwdin's projections of the states", "program": "our DFT code", "known_error": "In our tests on 61 crystals, our DFT code and VASP agreed within 0.05 eV on a centre and 1 point on a share nine times in ten, but another choice of orbitals often changes a share by 10 to 60% of itself, and typically moves a centre by 0.1 eV, or by 0.3 for an early metal's d and 0.7 for a metal's p."}, "notes": ["Our DFT code projects the states on free atoms' orbitals, made orthogonal by Löwdin's method, and our own script averages over energy, so counts and shares are approximate.", "A shell's centre is the mean energy of the middle 80% of its filled states, over all its element's atoms, and its marks are the means around their 10% and 90% points. Its count includes its share of the bonds, so a formally empty shell has one too.", "Energies are from the Fermi level, and states are counted down to −12 eV, or −17 for La 5d, In 5s and In 5p. A shell may have gaps between its marks, so its centre is a mean and needn't be a level. Weight in a distant band can pull a mark far out, and the centre too.", "Densities of states are of both spins, and are converged to about 5%, except beside narrow peaks and in dips. Those at the Fermi level are averaged over about 0.1 eV, so beside a steep edge they take in its tail.", "The rest of the states lies in shells that aren't named, such as most elements' outer s, or in no orbital, as between the atoms. Most metals' empty p shells aren't projected on, so their neighbours' counts and shares take in part of that weight.", "The empty d shell of Sr is projected on for the shares, and not for the counts.", "The d shells of Sr and La are wide enough to take in part of the neighbours' states, so their weight in the filled states and at the Fermi level can be too high.", "The f shell of La is empty in the free atom, so its count is mixed in from other states, and its weight in the filled states and at the Fermi level depends much on the projection.", "These states are calculated without spin–orbit coupling, which would split In 5p."], "caution": "The crystal's structure or ground state is in some doubt; see the notes after the results.", "structure": {"cell": {"a": 7.474, "b": 5.685, "c": 9.879}, "sites": [["Sr", "4c", 0.0048, 0.25, 0.2276], ["La", "4c", 0.2216, 0.25, 0.5831], ["In", "4c", 0.2553, 0.25, 0.9148]], "relaxed_in": "r²SCAN", "starting_structure": "a calculated one from the Open Quantum Materials Database"}, "values": {"filled_shells": {"La 5d": {"electrons_per_atom": 2.4, "centre_eV": -1.3, "lower_mark_eV": -4.2, "upper_mark_eV": -0.5}, "La 4f": {"electrons_per_atom": 0.1, "centre_eV": -0.78, "lower_mark_eV": -2.5, "upper_mark_eV": -0.3}, "In 5s": {"electrons_per_atom": 1.3, "centre_eV": -5.14, "lower_mark_eV": -5.6, "upper_mark_eV": -4.5}, "In 5p": {"electrons_per_atom": 2.8, "centre_eV": -1.13, "lower_mark_eV": -2.1, "upper_mark_eV": -0.5}}, "states_at_the_fermi_level_per_eV_per_atom": 0.095, "mean_states_per_eV_per_atom_in_ranges_from_the_fermi_level": {"−1.5 to 0 eV": 0.94, "−0.3 to 0 eV": 0.24, "0 to 0.3 eV": 0.22, "0 to 1.5 eV": 1.26}, "shares_at_the_fermi_level_percent": {"La 5d": 46, "In 5p": 22, "Sr 4d": 21, "La 4f": 4, "In 5s": 1, "the rest": 6}, "states_at_the_fermi_level_per_eV_per_atom_of_its_element": {"Sr 4d": 0.061, "La 5d": 0.13, "La 4f": 0.013, "In 5s": 0.002, "In 5p": 0.063}}, "ground_state": {"method": "r²SCAN", "program": "our DFT code", "energy_above_hull_meV_per_atom": 0, "magnetic_order": "none"}, "notes_on_the_results": {"notes": ["Within 1.5 eV of the Fermi level the density of states, per eV and atom and averaged over about 0.1 eV, is highest (3.82) at the upper end of that range. Within 1.5 eV of the Fermi level it is lowest (0.086) at +0.05 eV.", "The remaining notes are on the crystal's structure and ground state.", "The ground state's bands, in r²SCAN, touch or overlap only slightly, and that functional can close a real gap."]}, "run_times": {"this_property": ["Our DFT code, r²SCAN single point with density of states, 2 runs (12 atoms, 120 k-points, 756-point k-mesh for the density of states): 50 to 52 s each on 16 vCPUs (AMD EPYC).", "Of these, the runs added for the analysis of the shells (methods run: r²SCAN) used 14 vCPU-minutes.", "Of these, the runs added for the analysis of the Fermi level (methods run: r²SCAN) used 13 vCPU-minutes.", "A calculation may also rest on runs that weren't added for it."]}}